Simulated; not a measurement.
{"formula": "BaCaTe2", "space_group": "R-3m", "property": "effective masses", "method": {"name": "r²SCAN+rVV10 without spin–orbit coupling or phonons, as the bare bands' conductivity masses, averaged over each edge's carriers at 300 K", "program": "The DFT code and BoltzTraP2 26.3.1", "known_error": "In our tests against HSE06 with spin–orbit coupling, r²SCAN's mean masses were 8% off for the electrons of 12 semiconductors and 13% off for the holes of nine, which were mostly too light."}, "notes": ["A carrier's mass is the harmonic mean over directions.", "The distance to the next band is the least at one k-point, among the states within 0.1 eV of the edge.", "Spin–orbit coupling on its heavy atoms can change the masses markedly.", "Coordinates of k are in the reciprocal axes of the conventional cell.", "The remaining notes are on the crystal's structure and ground state.", "The gap in r²SCAN+rVV10 is typically 20 to 30% too narrow, by our tests.", "With spin–orbit coupling a gap in r²SCAN+rVV10 is usually too narrow, so it needn't be nearer the real one than the gap without."], "structure": {"cell": {"a": 4.718, "c": 23.214}, "sites": [["Ba", "3a", 0, 0, 0], ["Ca", "3b", 0, 0, 0.5], ["Te", "6c", 0, 0, 0.2415]], "relaxed_in": "r²SCAN+rVV10", "starting_structure": "a calculated one from the Alexandria database"}, "values": {"electron_mass_mₑ": 0.38, "electron_masses_by_direction_mₑ": {"in the ab plane": 0.38, "along c": 0.37}, "electron_density_of_states_mass_mₑ": 0.96, "effective_density_of_conduction_states_at_300_K_per_cm3": 2.4e+19, "conduction_bottom_at": "zone-boundary point k = (0, 0.5, 1)", "distance_to_the_next_conduction_band_eV": 2.3, "hole_mass_mₑ": 0.58, "hole_masses_by_direction_mₑ": {"in the ab plane": 0.69, "along c": 0.45}, "hole_density_of_states_mass_mₑ": 0.57, "effective_density_of_valence_states_at_300_K_per_cm3": 1.1e+19, "valence_top_at": "Γ", "distance_to_the_next_valence_band_eV": 0.02}, "ground_state": {"method": "r²SCAN+rVV10", "program": "dft", "energy_above_hull_meV_per_atom": 25, "magnetic_order": "none"}, "run_times": {"this_property": ["r²SCAN+rVV10 single point with band energies, 4 runs (4 atoms, 64 k-points): from 7 s (bands at 48 k-points) to 22 s (bands at 255 k-points) on 4 vCPUs (AMD EPYC), summing to 66 s.", "r²SCAN+rVV10 single point with band energies, 2 runs (4 atoms, 64 k-points, bands at 320 k-points): 5 to 8 s each on 16 vCPUs (AMD EPYC).", "BoltzTraP2, band interpolation and Boltzmann transport (4 atoms, 4 bands, 693 irreducible k-points): 48 s on 4 vCPUs (AMD EPYC).", "Together these used 11 vCPU-minutes."]}}